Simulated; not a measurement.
{"formula": "Ca2HfO4", "space_group": "Pbam", "property": "point defect", "of": {"defect": "interstitial Hf"}, "method": {"name": "HSE06 supercell at one k-point, with the atoms held where r²SCAN left them after a search in PBEsol, and corrected for its size", "program": "VASP 6.6.1, with our DFT code for the band gap and the permittivities, and pydefect 0.10.1 for the correction", "known_error": "This sort of defect wasn't checked systematically, but donors' levels deeper than 0.1 eV were 0.3 eV from measured ones on average, and anion vacancies' 0.5 eV."}, "notes": ["Charges from +4 to 0 were calculated, in a supercell of 84 atoms whose images lie 11.3 Å apart. There, at one mean-value k-point, away from Γ, VASP relaxed twelve defect structures with PBEsol, and then, with r²SCAN, the best at each charge that the defect held. A relaxation stops, often at its first step in the second functional, once it is predicted to gain under 4 meV more in the first or 8 meV in the second, and that gain is counted. One that runs out of steps may have up to 50 meV left. The size correction (after Kumagai and Oba) uses a static permittivity of 12 to 23 by axis.", "Each charge's spin was chosen at a k-point that splits degenerate levels, and in PBEsol unless another came close there, so a higher one may be the true one. Only its likeliest places were calculated, so a lower one may have been missed. Only the nearest neighbours are listed, so longer bonds may be left out.", "The remaining notes are on the crystal's structure and ground state.", "The gap in r²SCAN is typically 20 to 30% too narrow, by our tests."], "caution": "Some of these results are doubtful; see the notes after them.", "values": {"host_band_gap_eV": 5.47, "stable_charges": [4, 2, 1, 0], "further_charges_may_be_stable": true, "transition_levels": [{"charges": "+4/+2", "above_valence_band_eV": 3.28, "below_conduction_band_eV": 2.19}, {"charges": "+2/+1", "above_valence_band_eV": 4.23, "below_conduction_band_eV": 1.24}, {"charges": "+1/0", "above_valence_band_eV": 5.13, "below_conduction_band_eV": 0.34}]}, "structure": {"cell": {"a": 5.709, "b": 9.847, "c": 3.263}, "sites": [["Ca", "4g", 0.0668, 0.3195, 0], ["Hf", "2b", 0, 0, 0.5], ["O", "4g", 0.2278, 0.0444, 0], ["O", "4h", 0.1378, 0.8065, 0.5]], "relaxed_in": "r²SCAN", "starting_structure": "a calculated one from the Materials Project"}, "ground_state": {"method": "r²SCAN", "program": "our DFT code", "energy_above_hull_meV_per_atom": 3, "magnetic_order": "none"}, "notes_on_the_results": {"notes": ["VASP then ran HSE06 on five of the defect's structures and on the perfect cell, with the atoms held. Those are the states that were stable in r²SCAN or might become so, with any other spin that lay lowest in PBEsol but that neither of the two could hold, and the hybrid hasn't tested any other charge. The valence-band top is the perfect cell's highest level, moved by r²SCAN's step from its k-point to the true top, and the gap of 5.5 eV is HSE06's by our DFT code. These values leave out spin–orbit coupling, which hardly changes the ground state's gap.", "As the Fermi level rises through the gap, the defect's charge goes from +4 to +2, then +1, then 0. (+4/+2) lies 3.28 eV above the valence-band top and 2.19 eV below the conduction-band bottom. It takes more than one electron at once, but there the charge +3 lies 0.05 eV higher, so near that a negative U isn't shown. (+2/+1) lies 4.23 eV above the valence-band top and 1.24 eV below the conduction-band bottom. (+1/0) lies 5.13 eV above the valence-band top and 0.34 eV below the conduction-band bottom. No negative state was found to be stable in the gap.", "Counting from the valence-band top, the study from r²SCAN's energies, in the same gap, has (+4/+2) at 3.24 eV; (+2/+1) at 4.15 eV; (+1/0) at 5.09 eV.", "At a charge of +4, it has 6 O at 2.04 to 2.30 Å. At a charge of +2, it has 4 O at 1.98 to 2.25 Å, and one Hf atom has moved 1.3 Å away from it. At a charge of +1, with one unpaired electron and 55% of the atoms' spin on one Hf, it has 5 O at 2.00 to 2.37 Å, and one Hf atom has moved 1.2 Å away from it. At a charge of 0, it has 4 O at 2.00 to 2.32 Å, and one Hf atom has moved 1.2 Å away from it.", "Where Hf has a partly filled d or f shell, its levels are less sure, since its structures and spins come from semilocal functionals, and a hybrid too can misplace such a shell. No run was made at a negative charge, since the search stops where PBEsol shows no level of the defect's own for more electrons, so such a state isn't ruled out.", "HSE06 often makes so wide a gap too narrow, by a few tenths of an eV or, in the widest, by over 2 eV, so levels may lie further from one edge or both than is given, and one just inside the true gap may be missed.", "The remaining notes are on the crystal's structure and ground state.", "Learned potentials relaxed some other structures of this formula and put them higher, and DFT didn't calculate them, so one may still be lower."]}, "run_times": {"this_property": ["Our DFT code, r²SCAN single point (14 atoms, 60 k-points): 6 s on 4 vCPUs (AMD EPYC).", "Our DFT code, HSE06 single point with band energies (14 atoms, 30 k-points, bands at 2 k-points): 39 s on 16 vCPUs (AMD EPYC).", "Our DFT code, r²SCAN single point with band energies (14 atoms, 135 k-points, bands at 4 k-points): 11 s on 4 vCPUs (AMD EPYC).", "Our DFT code, r²SCAN DFPT Γ-point phonons, permittivity and Born charges with their ground state (14 atoms, 60 k-points, further k-points of its own for the field's response): 1.9 min on 4 vCPUs (Intel Xeon 6975P-C).", "pydefect, finite-size charge corrections, 18 runs: 2 to 4 s each on 4 vCPUs, summing to 44 s.", "Its runs, timed or not, include those on the perfect crystal, and the semilocal search for the defect's structures."]}}